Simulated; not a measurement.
{"formula": "Li2C2", "space_group": "Immm", "property": "lattice thermal conductivity", "of": {"temperature_K": 600}, "method": {"name": "the phonons' Boltzmann equation with three-phonon, four-phonon and isotope scattering, and wave-like tunnelling between branches, on forces from r²SCAN", "program": "The DFT code, phono3py 4.13 and FourPhonon 1.3, with our own scripts for the force constants", "known_error": "In our tests near 300 K, some in PBEsol, crystals that were too anharmonic for this method or had imaginary modes came out at 0.3 to 4 times the measured value."}, "notes": ["Wavevectors q are in the reciprocal axes of the conventional cell.", "The remaining notes are on the crystal's structure and ground state.", "The gap in r²SCAN is typically 20 to 30% too narrow, by our tests."], "caution": "Some of these results are doubtful; see the notes after them.", "values": {"conductivity_W_per_m_K": null}, "structure": {"cell": {"a": 3.611, "b": 4.822, "c": 5.358}, "sites": [["Li", "4i", 0, 0, 0.2387], ["C", "4g", 0, 0.3705, 0]], "relaxed_in": "r²SCAN", "starting_structure": "a measured one from the Crystallography Open Database"}, "ground_state": {"method": "r²SCAN", "program": "dft", "energy_above_hull_meV_per_atom": 11, "magnetic_order": "none"}, "notes_on_the_results": {"notes": ["The conductivity isn't settled, since in displacements as large as thermal motion's at 600 K the cubic forces are 33.1% of the harmonic ones, and we trust force constants of the lattice at rest only up to 30%. The fitted force constants give no imaginary phonon.", "The calculation gives its phonons a mean width of 21.7% of their frequencies, counting none as over 100%, which is too wide for the method, whose limit is 8%. That width may be the method's error, since the crystal has stiff bonds, with phonons up to 1932 cm⁻¹, and where such bonds swing, as in a molecular ion, this method can overstate four-phonon scattering. Without four-phonon scattering, whose calculated rates are unsure once they are so high, the mean width would be 2.3%. The solution itself came to 3.69 W/(m K), as a mean over directions. That and the figures below may be far off, and count as no values. In our tests, crystals that were too anharmonic mostly came out at 0.4 to 0.9 times their measured conductivities, but CuI at 4 times. The force constants were fitted to the forces in 128 randomly displaced supercells, with Born charges found by perturbation theory with r²SCAN.", "By direction, the solution came to 2.79 W/(m K) along a, 5.20 along b and 3.09 along c.", "The heat capacity is 3.15 MJ/(m³ K). In displacements as large as classical thermal motion's, the cubic forces are 33% of the harmonic ones. The strongest bonds set that figure, which says little of a loosely held atom. Over all the modes, most of which carry little heat, the phonons' widths are on average 21.7% of their frequencies, and would be 2.3% without four-phonon scattering. Four-phonon collisions make 40% of the scattering of those that carry the heat.", "Half of the heat is carried by phonons below 133 cm⁻¹, and nine tenths below 306, in a spectrum that reaches 1932 and whose widest gap runs from 540 to 1927. Half is carried by free paths of over 5.1 nm, in modes that hold 1.7% of the heat capacity. Half is carried by phonons that are faster than 4.9 km/s, and half by those that live longer than 0.86 ps. These medians follow whichever modes still carry the heat, so more scattering can raise them.", "By frequency, in steps of 50 cm⁻¹ from zero, the shares of the heat are 15, 23, 21, 19, 8, 3, 3 and 3%, with 5% above 400. By branch, counted from the lowest at each wavevector, the first 6 carry 26, 33, 29, 1, 2 and 1%, and the other 6 together 8%.", "These are the 8 modes with the largest shares of the heat on this mesh of 3,630 wavevectors, each with its number of equivalent wavevectors, its frequency, speed and lifetime, and their joint share: branch 2 at q = (1/15, 0, 1/11), ×4, 42 cm⁻¹, 5.0 km/s, 21 ps, 2.7%; branch 3 at q = (1/15, 0, 0), ×2, 47 cm⁻¹, 7.6 km/s, 10 ps, 1.9%; branch 3 at q = (0, 0, 1/11), ×2, 46 cm⁻¹, 8.0 km/s, 10 ps, 1.9%; branch 3 at q = (1/15, 1/11, 0), ×4, 74 cm⁻¹, 10 km/s, 3.3 ps, 1.9%; branch 3 at q = (1/15, 1/11, 1/11), ×8, 81 cm⁻¹, 8.8 km/s, 2.5 ps, 1.8%; branch 1 at q = (1/15, 1/11, 1/11), ×8, 49 cm⁻¹, 4.6 km/s, 6.9 ps, 1.4%; branch 3 at q = (0, 1/11, 1/11), ×4, 75 cm⁻¹, 10.0 km/s, 2.6 ps, 1.4%; branch 2 at q = (1/15, 1/11, 0), ×4, 51 cm⁻¹, 6.4 km/s, 5.7 ps, 1.3%. The modes nearest Γ also stand for the longer waves that the mesh misses, so their shares, and those of the lowest frequencies, depend on the mesh. The four-phonon rates are sampled at random, so the lifetime and share of a mode that is scattered mostly that way can be far off.", "It would be 1% higher with one isotope of each element, and 1% lower by relaxation times, which treat every collision as resisting the flow. Tunnelling between modes gives 20% of it, or 0.75 W/(m K), which is left out of the shares of the heat above. Our own correction for the longest sound waves, which phono3py's mesh samples poorly, gives 7% of the conductivity. In grains of 100 nm, whose walls scatter every phonon, it is 3.33 W/(m K), or 90% as much. That includes 0.75 W/(m K) of tunnelling, which was calculated again with the walls' scattering added to the modes' widths. Of the heat in those grains, tunnelling aside, half is carried below 141 cm⁻¹ and nine tenths below 327, and the lowest three branches carry 86%. With tunnelling, the conductivity within such a grain is 2.41 W/(m K) along a, 4.82 along b and 2.75 along c. Tunnelling isn't calculated again for the mean value with one isotope of each element, but is held at 0.75 W/(m K). No value is given without four-phonon scattering, since it came out over three times as high or unphysical, as can happen where a mode has almost no three-phonon decay on the mesh.", "By the fitted force constants, the lowest optical mode at Γ is 308 cm⁻¹, moving the atoms mostly along c, with 100% of its kinetic energy on C; and the lowest mode of the waves that double the cell, at q = (1/2, 0, 1/2), is 140 cm⁻¹, moving the atoms mostly along b, with 71% of its kinetic energy on C and 29% on Li. A mode can be low because its atoms are heavy, so these shares needn't show which atom is held most loosely.", "At 600 K its phonons are strongly damped. Heat then also shifts their frequencies, which is left out, and can change the value by a third or more. The widths and the four-phonon share may be too high, and the conductivity too low, since the crystal has stiff bonds, with phonons up to 1932 cm⁻¹, and where such bonds swing, as in a molecular ion, this method can overstate four-phonon scattering.", "A separate calculation of its harmonic spectrum, by frozen waves, found no imaginary mode at its own wavevectors."]}, "run_times": {"this_property": ["Drawing of randomly displaced supercells: 2 s on 4 vCPUs (AMD EPYC).", "r²SCAN single point, 128 runs: from 5 s (16 atoms, 24 k-points) to 12 s (32 atoms, 18 k-points) on 4 vCPUs (AMD EPYC), summing to 18 min.", "r²SCAN single point, 4 runs (32 atoms): from 6 s (36 k-points) to 10 s (48 k-points) on 16 vCPUs (AMD EPYC), summing to 32 s.", "r²SCAN DFPT permittivity and Born charges with their ground state (4 atoms, 256 k-points, further k-points of its own for the field's response): 7 s on 4 vCPUs (AMD EPYC).", "phono3py and FourPhonon, phonon Boltzmann transport with three-phonon scattering and randomly sampled four-phonon processes, after a fit of force constants to given forces (4 atoms, 3,630 three-phonon q-points): 6.6 min on 16 vCPUs (AMD EPYC).", "Together these used 3.1 vCPU-hours."]}}